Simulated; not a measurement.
{"title": "the dangling bond of (*Si)(*SiH)₂Si• taking Cl from BCl₃, on Si(110), with one H on each top Si atom", "sort": "a dangling bond's halogenation", "process": "chemical etching, by neutral molecules or atoms in a vacuum, with no ions, light or solvent", "equation": "(*Si)(*SiH)₂Si• + BCl₃(g) → (*Si)(*SiH)₂SiCl + BCl₂(g)", "notation": "A star marks an atom that is bound to the rest of the solid, a dot a dangling bond, and (g) one molecule or atom in the gas.", "surface": "Si(110), with one H on each top Si atom. On the reacting Si atom, H was taken off, which leaves a dangling bond.", "molecules": ["BCl₃, boron trichloride"], "series": [{"series": "A dangling bond takes a halogen from a molecule (the surface: Si(110), with one H on each top Si atom; the site: 1; the atom's end groups: none; the atom's bonds to the solid: 3)", "what_changes": "the etchant", "here": "BCl₃"}, {"series": "A dangling bond takes a halogen from a molecule (the etchant: BCl₃; the atom's end groups: none; the atom's bonds to the solid: 3)", "what_changes": "the surface and its site", "here": "Si(110), with one H on each top Si atom; site 1; (*Si)(*SiH)₂Si"}], "method": {"slab": "The slab was cut from the bulk crystal, with 5 atomic layers and an H-capped back. The lowest layer and its H are held. For this record DFT relaxed all but the 24 held atoms of the slab's 83 (Si₆₀H₂₃), in a periodic cell of 11.53 by 10.87 Å at 90° (1.25 nm²) that is 25 Å high. The cell's sides and the held atoms' places were set beforehand, with our DFT code, another plane-wave PAW code.", "dft": "Plane-wave PAW DFT in VASP 6.6.1, with a cutoff of 500 eV, a 2×2 mesh of k-points shifted from Γ by 0.5 and 0.5 of a step, Gaussian smearing of 0.01 eV and a dipole correction. Each gas is one molecule in a box, at the same cutoff. The PAW datasets are VASP's B_GW, Cl_h, H_GW and Si, whose projectors are applied in real space on slabs. Structures were converged on r²SCAN+rVV10's own forces, to 0.03 eV/Å unless a doubt says otherwise, by our optimiser, in which a learned potential only chooses the next point. Each energy is then a single point from a fresh start, with its total moment held at a whole number. Where a closed shell on a slab had orbitals that polarise easily, or a narrow gap, a start with opposed moments was tried too, and a triplet if that won, if the gap was narrow or, in r²SCAN+rVV10, if one atom had filled and empty levels close together. A molecule with a small gap was tried at other total moments. Other methods began from r²SCAN+rVV10's moments, and on a slab kept an open shell's total. The lowest state is given, and that search can miss a lower one. The values in HSE06-D3(BJ), rev-vdW-DF2 and RPBE are such single points on r²SCAN+rVV10's structures, and not those methods' own minima or saddles. RPBE has no dispersion term, so can put a state that dispersion binds, as it does a large adsorbed molecule, far too high. Short launches in RPBE start each run, seed its spins, and print the charges of r²SCAN+rVV10's orbitals, which they then hold still. Their energies and forces, of which VASP can warn, aren't used. HSE06's exact exchange is on VASP's coarser grid (PRECFOCK = Fast), which by an estimate puts about 1% of such cases off by 0.02 to 0.05 eV, or over 10% of a small value.", "search": "Paths were searched with the potential PET-MAD (PET-MAD-S 1.6, learned from r²SCAN without spin), with D3(BJ) added. From 1 choice of reacting atoms it relaxed 80 poses with the bonds half made, tried to climb from 16 of them to saddles, and drove the bonds from 26 other starts, and found 0 paths. One of the lowest paths was then tried in DFT. Each saddle has a negative curvature in DFT, and was followed down on both sides. A lower path, or another reaction altogether, may exist. Any barrier between the gas and the path's start wasn't searched for in DFT. Beside those counts, a second search from 40 new starts, with another learned potential, offered DFT one further path. The path that is given came from it. The lowest product was also sought by a second search, from new starts.", "clusters": "A value “on a cluster” is the slab's in HSE06-D3(BJ), plus the named method's less HSE06-D3(BJ)'s on H9BCl3Si4, which is cut from each structure around the reacting atoms, with H on its 7 cut bonds. A gas is its own cluster. Those runs are PySCF's, all-electron and scalar-relativistic (X2C), with density fitting and no counterpoise correction. The functionals are in x2c-TZVPPall with added diffuse functions, and the VV10 and rVV10 terms are evaluated on densities that were converged without them. CCSD(T) is on restricted Hartree–Fock orbitals in x2c-TZVPPall, with a frozen core, and without the empty natural orbitals that MP2 and HSE06 hardly fill. MP2 adds those orbitals and the step to x2c-QZVPPall with diffuse functions, without extrapolating. Whatever the cluster leaves out, such as most of a molecule's binding by dispersion, stays the hybrid's. As a test of the cut, the change from r²SCAN+rVV10 to HSE06-D3(BJ) in the barrier differs by 0.05 eV between cluster and slab, or 5% of that value. In six steps of deposition, ωB97M-V's values on a cluster lay a mean 0.07 eV (6%) from its values on the whole slab in our DFT code, mostly binding more, and 0.19 eV (25%) for one adsorption.", "zero_point_terms": "They are harmonic, from the vibrations of 10 atoms at and around the reacting bonds, with all the others held. DFT's are from central differences of 0.03 Å, which soften the turning of an X–H, so that a free H₂'s or HF's reads up to about 200i cm⁻¹. "}, "known_errors": ["For five abstractions of H from silanes and germane by H or Br atoms in the gas, whose measured activation energies are 0.03 to 0.22 eV, r²SCAN+rVV10 and HSE06-D3(BJ) gave no barrier, and CCSD(T) on r²SCAN+rVV10's paths was 67% too low, so all missed our mark. These checks, and any counts of repeated searches, are from calculations in our DFT code, another code. The quickest 26 of 28 steps that were searched afresh in both codes had the same sort of outcome, though in one a search found only a part of the path. Their r²SCAN+rVV10 barriers and other energies differed by a mean 0.018 eV (under 2%), and by at most 0.05 eV but for two reaction energies (0.13 and 0.28 eV), whose searches probably found different products. The other 2 weren't compared.", "In a random 44 steps with a whole barrier, a harder search from another seed moved that by a mean 0.04 eV (3%), and lowered no highest saddle by over 0.05 eV, but in two it found only a barrier 0.3 or 0.5 eV (5 or 48%) higher. Of eight with a partial or stray path, it lowered one by 1.05 eV (75% of those barriers' mean). Of 11 with no barrier, it gave a saddle in one. ", "Energies are electronic ones, extrapolated to no smearing, with no zero-point, thermal or entropy terms and no spin–orbit coupling. They hold for this slab and coverage, and the slab's size wasn't varied for this case."], "doubts": ["Semilocal DFT spreads an unpaired electron too widely, which usually lowers a radical's barriers, and can remove them."], "reacting_bonds": {"mechanism_searched": "The reacting Si atom takes Cl from the molecule, whose rest leaves as a radical.", "site_and_mechanism": "directly", "bonds_to_form": ["Si49–Cl85"], "bonds_to_break": ["Cl85–B84"]}, "outcome": "One saddle was found on the path. The step's largest rise is from the path's start to the products apart.", "values": [{"quantity": "barrier", "definition": "The energy of the saddle less that of the path's start.", "eV": {"r²SCAN+rVV10": 0.93, "CCSD(T) on a cluster": 1.14, "HSE06-D3(BJ)": 1.05, "rev-vdW-DF2": 0.96, "RPBE": 1.2, "ωB97M-V on a cluster": 1.17}, "agreement": "The slab's 3 methods with dispersion span 0.12 eV, or 13% of r²SCAN+rVV10's value.", "zero_point_term_to_add_eV": {"r²SCAN+rVV10": -0.03}}, {"quantity": "saddle's energy from the gas", "definition": "The energy of the saddle less that of the reactants apart. It's negative where the saddle lies below the gas's level.", "eV": {"r²SCAN+rVV10": 0.64, "CCSD(T) on a cluster": 0.82, "HSE06-D3(BJ)": 0.68, "rev-vdW-DF2": 0.64, "RPBE": 1.32, "ωB97M-V on a cluster": 0.83}, "agreement": "The slab's 3 methods with dispersion agree on the sign, and span 0.04 eV, or 6% of r²SCAN+rVV10's value. RPBE, without dispersion, has the same sign as r²SCAN+rVV10.", "zero_point_term_to_add_eV": {"r²SCAN+rVV10": -0.03}}, {"quantity": "reverse barrier", "definition": "The energy of the saddle less that of the path's end.", "eV": {"r²SCAN+rVV10": 0.1, "CCSD(T) on a cluster": 0.22, "HSE06-D3(BJ)": 0.12, "rev-vdW-DF2": 0.04, "RPBE": 0.13, "ωB97M-V on a cluster": 0.22}, "agreement": "The slab's 3 methods with dispersion span 0.08 eV.", "zero_point_term_to_add_eV": {"r²SCAN+rVV10": 0.0}}, {"quantity": "largest rise", "definition": "Each method's own largest rise from one state to a later one, between the reactants and the products, among the states that it calculated. In r²SCAN+rVV10 it's from the path's start to the products apart.", "eV": {"r²SCAN+rVV10": 1.09, "CCSD(T) on a cluster": 1.18, "HSE06-D3(BJ)": 1.23, "rev-vdW-DF2": 1.18, "RPBE": 1.32, "ωB97M-V on a cluster": 1.23}, "agreement": "The slab's 3 methods with dispersion span 0.14 eV, or 13% of r²SCAN+rVV10's value.", "zero_point_term_to_add_eV": {"r²SCAN+rVV10": -0.05}}, {"quantity": "adsorption energy", "definition": "The energy of the path's start less that of the reactants apart. It's negative where the gas binds, before it reacts. Only places near the reacting sites were searched.", "eV": {"r²SCAN+rVV10": -0.29, "CCSD(T) on a cluster": -0.33, "HSE06-D3(BJ)": -0.37, "rev-vdW-DF2": -0.31, "RPBE": 0.13, "ωB97M-V on a cluster": -0.34}, "agreement": "The slab's 3 methods with dispersion agree on the sign, and span 0.08 eV, or 28% of r²SCAN+rVV10's value. RPBE, without dispersion, has the opposite sign to r²SCAN+rVV10.", "zero_point_term_to_add_eV": {"r²SCAN+rVV10": 0.01}}, {"quantity": "reaction energy", "definition": "The energy of the products apart less that of the reactants apart. It's negative where the step releases energy. The surface after was relaxed from this path's end, and may not be in its lowest form.", "eV": {"r²SCAN+rVV10": 0.8, "CCSD(T) on a cluster": 0.86, "HSE06-D3(BJ)": 0.86, "rev-vdW-DF2": 0.86, "RPBE": 1.05, "ωB97M-V on a cluster": 0.89}, "agreement": "The slab's 3 methods with dispersion agree on the sign, and span 0.06 eV, or 7% of r²SCAN+rVV10's value. RPBE, without dispersion, has the same sign as r²SCAN+rVV10.", "zero_point_term_to_add_eV": {"r²SCAN+rVV10": -0.04}}, {"quantity": "reaction energy before anything leaves", "definition": "The energy of the path's end less that of the reactants apart.", "eV": {"r²SCAN+rVV10": 0.55, "CCSD(T) on a cluster": 0.6, "HSE06-D3(BJ)": 0.56, "rev-vdW-DF2": 0.6, "RPBE": 1.19, "ωB97M-V on a cluster": 0.61}, "agreement": "The slab's 3 methods with dispersion agree on the sign, and span 0.05 eV, or 9% of r²SCAN+rVV10's value. RPBE, without dispersion, has the same sign as r²SCAN+rVV10.", "zero_point_term_to_add_eV": {"r²SCAN+rVV10": -0.02}}, {"quantity": "desorption energy of what leaves", "definition": "The energy of the products apart less that of the path's end. It includes the surface's relaxation afterwards, and no barrier to it was searched for.", "eV": {"r²SCAN+rVV10": 0.25, "CCSD(T) on a cluster": 0.26, "HSE06-D3(BJ)": 0.31, "rev-vdW-DF2": 0.26, "RPBE": -0.15, "ωB97M-V on a cluster": 0.28}, "agreement": "The slab's 3 methods with dispersion agree on the sign, and span 0.06 eV, or 24% of r²SCAN+rVV10's value. RPBE, without dispersion, has the opposite sign to r²SCAN+rVV10.", "zero_point_term_to_add_eV": {"r²SCAN+rVV10": -0.02}}], "rate_constants": {"about": "log₁₀ of rates in s⁻¹ over one saddle at one site, by harmonic transition-state theory. Each takes its method's energies, and r²SCAN+rVV10's quantum vibrations of the atoms that the zero-point terms cover, with those under 50 cm⁻¹ raised to that. The spread is that of the methods with dispersion. It isn't the whole error, since tunnelling, other paths, anharmonic motion and the other atoms' entropy are left out. None is given where a barrier is too low for the theory, or from a molecule that the method binds by under 3kT. They haven't been checked against measurements, and aren't rates of growth or etching.", "tables": [{"of": "From the gas over the saddle. It's for a free site and an ideal gas at 1 Torr, and holds while adsorbed molecules mostly desorb again. None is given where they would mostly fill the site. The products lie above this saddle, so the whole step can be far slower.", "rates": [{"celsius": 25, "log10_per_second": {"r²SCAN+rVV10": -9.4, "CCSD(T) on a cluster": -12.3, "HSE06-D3(BJ)": -10.0, "rev-vdW-DF2": -9.3, "RPBE": -20.9, "ωB97M-V on a cluster": -12.5}, "spread_in_decades": 3.2}, {"celsius": 250, "log10_per_second": {"r²SCAN+rVV10": -4.4, "CCSD(T) on a cluster": -6.0, "HSE06-D3(BJ)": -4.7, "rev-vdW-DF2": -4.3, "RPBE": -10.9, "ωB97M-V on a cluster": -6.1}, "spread_in_decades": 1.8}, {"celsius": 600, "log10_per_second": {"r²SCAN+rVV10": -1.5, "CCSD(T) on a cluster": -2.5, "HSE06-D3(BJ)": -1.7, "rev-vdW-DF2": -1.5, "RPBE": -5.4, "ωB97M-V on a cluster": -2.6}, "spread_in_decades": 1.1}]}, {"of": "From the path's start over the saddle. The molecule can desorb instead, so this doesn't rank gases by how readily they react. The products lie above this saddle, so the whole step can be far slower.", "rates": [{"celsius": 25, "log10_per_second": {"r²SCAN+rVV10": -2.9, "CCSD(T) on a cluster": -6.4, "HSE06-D3(BJ)": -4.7, "rev-vdW-DF2": -3.2, "RPBE": null, "ωB97M-V on a cluster": -6.8}, "spread_in_decades": 3.9}, {"celsius": 250, "log10_per_second": {"r²SCAN+rVV10": 3.8, "CCSD(T) on a cluster": 1.7, "HSE06-D3(BJ)": 2.7, "rev-vdW-DF2": 3.6, "RPBE": null, "ωB97M-V on a cluster": 1.5}, "spread_in_decades": 2.3}, {"celsius": 600, "log10_per_second": {"r²SCAN+rVV10": 7.3, "CCSD(T) on a cluster": 6.1, "HSE06-D3(BJ)": 6.7, "rev-vdW-DF2": 7.2, "RPBE": null, "ωB97M-V on a cluster": 6.0}, "spread_in_decades": 1.3}]}, {"of": "Backwards from the path's end over the saddle. The molecule can desorb instead, so this doesn't rank gases by how readily they react.", "rates": [{"celsius": 25, "log10_per_second": {"r²SCAN+rVV10": 10.5, "CCSD(T) on a cluster": 8.4, "HSE06-D3(BJ)": 10.0, "rev-vdW-DF2": 11.4, "RPBE": null, "ωB97M-V on a cluster": 8.4}, "spread_in_decades": 3.0}, {"celsius": 250, "log10_per_second": {"r²SCAN+rVV10": 11.1, "CCSD(T) on a cluster": 9.9, "HSE06-D3(BJ)": 10.9, "rev-vdW-DF2": 11.7, "RPBE": null, "ωB97M-V on a cluster": 9.9}, "spread_in_decades": 1.8}, {"celsius": 600, "log10_per_second": {"r²SCAN+rVV10": 11.5, "CCSD(T) on a cluster": 10.8, "HSE06-D3(BJ)": 11.3, "rev-vdW-DF2": 11.8, "RPBE": null, "ωB97M-V on a cluster": 10.8}, "spread_in_decades": 1.0}]}]}, "notes": ["A separate search over sites and conformers found no product of this equation alone that lies more than 0.05 eV below this path's."], "states": {"about": "All of these are r²SCAN+rVV10's, unless a key names another method. An atom's number is its place in the cell, and a bonded neighbour is any atom within about 1.3 times the sum of the covalent radii, which at a saddle can be a mere contact. Energies count from the surface before the step, with any arriving gas far away. An imaginary wavenumber is from DFT's curvature along a direction that the optimiser's model gave, so its size is roughly a lower limit. Stiff vibrations are the harmonic ones above 1300 cm⁻¹, of the atoms around the reacting bonds alone. An atom's moment is that within its Voronoi cell. A slab's gap and edges are those of the whole thin slab at its k-points, surface states and underside included, so they aren't the material's own. Those points omit Γ, so they can overstate even the slab's gap, and serve only to compare states. Where a molecule has no bound empty level, its LUMO is a state of its box. The dipole is the whole cell's, and is positive where its positive end is on top. Bader's charges are left out where their basins were doubtful, and on a slab with covalent bonds between like atoms, where their signs can mislead. Hirshfeld's are on another scale, and are usually several times smaller. ", "in_order": [{"state": "the surface before the step", "is": "a minimum", "stiff_vibrations_per_cm": [2150, 2152], "bonded_neighbours_Å": {"Si49": "Si58 2.33, Si56 2.33, Si46 2.33"}, "hirshfeld_charges_e": {"Si49": 0.02}, "moments_muB": {"cell": 1.0, "Si49": 0.66}, "gap_eV": {"r²SCAN+rVV10": 1.21, "HSE06-D3(BJ)": 1.57}, "band_edges_from_the_vacuum_eV": {"r²SCAN+rVV10": {"highest_filled": -5.07, "lowest_empty": -3.86}, "HSE06-D3(BJ)": {"highest_filled": -5.28, "lowest_empty": -3.71}}, "dipole_e_Å": -0.01}, {"state": "the arriving gas", "is": "a molecule of BCl₃", "lengths_Å": {"Cl85–B84": 1.74}, "bonded_neighbours_Å": {"B84": "Cl85 1.74, Cl86 1.74, Cl87 1.74", "Cl85": "B84 1.74"}, "hirshfeld_charges_e": {"B84": 0.16, "Cl85": -0.05}, "homo_lumo_gap_eV": {"r²SCAN+rVV10": 5.67, "HSE06-D3(BJ)": 6.54}}, {"state": "the path's start", "is": "a minimum", "energy_eV": -0.29, "lengths_Å": {"Si49–Cl85": 3.97, "Cl85–B84": 1.74}, "stiff_vibrations_per_cm": [2146, 2151], "bonded_neighbours_Å": {"Si49": "Si58 2.33, Si56 2.33, Si46 2.33", "B84": "Cl86 1.74, Cl87 1.74, Cl85 1.74", "Cl85": "B84 1.74"}, "hirshfeld_charges_e": {"Si49": 0.02, "B84": 0.16, "Cl85": -0.03}, "moments_muB": {"cell": 1.0, "Si49": 0.65}, "gap_eV": {"r²SCAN+rVV10": 1.2, "HSE06-D3(BJ)": 1.56}, "dipole_e_Å": -0.02}, {"state": "the saddle", "is": "a saddle", "energy_eV": 0.64, "lengths_Å": {"Si49–Cl85": 2.18, "Cl85–B84": 2.2}, "angles_deg": {"B84–Cl85–Si49": 117}, "stiff_vibrations_per_cm": [2168, 2175], "bonded_neighbours_Å": {"Si49": "Cl85 2.18, Si56 2.34, Si58 2.34, Si46 2.35", "B84": "Cl86 1.76, Cl87 1.76, Cl85 2.20", "Cl85": "Si49 2.18, B84 2.20"}, "hirshfeld_charges_e": {"Si49": 0.09, "B84": 0.04, "Cl85": 0.02}, "moments_muB": {"cell": 1.0, "B84": 0.7}, "gap_eV": {"r²SCAN+rVV10": 1.03, "HSE06-D3(BJ)": 1.49}, "dipole_e_Å": -0.44}, {"state": "the path's end", "is": "a minimum", "energy_eV": 0.55, "lengths_Å": {"Si49–Cl85": 2.1, "Cl85–B84": 3.23}, "stiff_vibrations_per_cm": [2160, 2172], "bonded_neighbours_Å": {"Si49": "Cl85 2.10, Si56 2.34, Si58 2.34, Si46 2.36", "B84": "Cl86 1.72, Cl87 1.73", "Cl85": "Si49 2.10"}, "hirshfeld_charges_e": {"Si49": 0.1, "B84": 0.08, "Cl85": -0.07}, "moments_muB": {"cell": 1.0, "B84": 0.81}, "gap_eV": {"r²SCAN+rVV10": 2.02, "HSE06-D3(BJ)": 2.51}, "dipole_e_Å": -0.17}, {"state": "the surface after the step", "is": "a minimum", "lengths_Å": {"Si49–Cl85": 2.09}, "stiff_vibrations_per_cm": [2151, 2153], "bonded_neighbours_Å": {"Si49": "Cl85 2.09, Si56 2.34, Si58 2.34, Si46 2.35", "Cl85": "Si49 2.09"}, "hirshfeld_charges_e": {"Si49": 0.1, "Cl85": -0.09}, "gap_eV": {"r²SCAN+rVV10": 2.08, "HSE06-D3(BJ)": 2.51}, "band_edges_from_the_vacuum_eV": {"r²SCAN+rVV10": {"highest_filled": -5.47, "lowest_empty": -3.39}, "HSE06-D3(BJ)": {"highest_filled": -5.71, "lowest_empty": -3.2}}, "dipole_e_Å": -0.11}, {"state": "the leaving gas", "is": "a molecule of BCl₂", "bonded_neighbours_Å": {"B84": "Cl87 1.72, Cl86 1.72"}, "hirshfeld_charges_e": {"B84": 0.08}, "moments_muB": {"molecule": 1.0, "B84": 0.82}, "homo_lumo_gap_eV": {"r²SCAN+rVV10": 2.8, "HSE06-D3(BJ)": 3.62}}]}, "structures": {"about": "Positions in Å of the reacting groups and the atoms that hold them, with the vacuum along +z. The minima and saddles are r²SCAN+rVV10's. The slab is periodic in its plane, so two bonded atoms may be printed a cell apart.", "the path's start": "Si46 5.76 2.71 12.96; Si49 5.76 4.12 14.82; Si56 3.84 5.42 14.89; Si58 7.69 5.42 14.86; B84 7.75 5.83 18.64; Cl85 7.23 4.17 18.51; Cl86 6.58 7.10 18.82; Cl87 9.45 6.20 18.61", "the saddle": "Si46 5.77 2.71 12.97; Si49 5.76 4.17 14.81; Si56 3.82 5.47 14.86; Si58 7.72 5.45 14.88; B84 6.35 4.06 18.49; Cl85 5.73 3.02 16.66; Cl86 5.46 5.58 18.57; Cl87 8.10 4.03 18.58", "the path's end": "Si46 5.77 2.72 12.98; Si49 5.77 4.15 14.85; Si56 3.83 5.46 14.86; Si58 7.71 5.46 14.85; B84 6.80 4.97 18.97; Cl85 5.77 3.01 16.61; Cl86 5.88 6.35 18.52; Cl87 8.49 4.77 18.68"}, "run_times": ["search for the step's paths with the learned potential PET-MAD and D3(BJ) (87 atoms): 2,967 s on 16 vCPUs (AMD EPYC).", "starts for a second search with the learned potential PET-MAD and D3(BJ) (87 atoms): 341 s on 8 vCPUs (AMD EPYC).", "searches for saddles and their ends with a learned potential, and not DFT (87 atoms): 42 s on one shared H100.", "single points on a second search's paths with the learned potential PET-MAD and D3(BJ) (87 atoms): 45 s on 4 vCPUs (AMD EPYC).", "search for the lowest product with the learned potential PET-MAD and D3(BJ) (87 atoms): 120 s on 16 vCPUs (AMD EPYC).", "first guesses at the step's saddles with the learned potential PET-MAD and D3(BJ) (87 atoms): 309 s on 16 vCPUs (AMD EPYC).", "relaxations with a learned potential, and not DFT (84 atoms): 14 s on one shared H100.", "checks of the proposed structures with the learned potential PET-MAD and D3(BJ) (87 atoms): 22 s on 8 vCPUs (AMD EPYC).", "single points of a molecule or a capped cluster in HSE06-D3(BJ), ωB97M-V, r²SCAN+rVV10, in a triple-zeta basis, in PySCF, 7 runs (3 to 17 atoms): 24 to 438 s each on 8 vCPUs (AMD EPYC, Intel Xeon).", "CCSD(T) of a molecule or a capped cluster in a triple-zeta basis, with MP2 in a quadruple-zeta one, in PySCF (13 atoms): 143 s on 16 vCPUs (AMD EPYC).", "CCSD(T) of a molecule or a capped cluster in a triple-zeta basis, with MP2 in a quadruple-zeta one, in PySCF, 3 runs (3 to 14 atoms): 21 to 153 s each on 8 vCPUs (Intel Xeon).", "CCSD(T) of a molecule or a capped cluster in a triple-zeta basis, with MP2 in a quadruple-zeta one, in PySCF, 3 runs (17 atoms): 1,851 to 2,190 s each on 32 vCPUs (Intel Xeon)."]}